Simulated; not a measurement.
{"formula": "ScSe2S", "space_group": "Cmcm", "property": "one free layer's structure and bands, and the energy to peel it off the crystal", "method": {"name": "r²SCAN+rVV10", "program": "dft", "known_error": "In our tests its exfoliation energies lay within the wide scatter of measurements for three crystals and 35% under the one measurement for a fourth, and of gapless layers only graphene has been compared, whose work function it put 0.3 eV too low."}, "notes": ["The layer's values leave out spin–orbit coupling.", "The shortest contact between the crystal's layers is Se–Se.", "The layer was relaxed with about 14 Å of vacuum between its images, keeping its symmetry, and wasn't tested for distortions or unstable vibrations. Its cell is converged to about 0.3% by its stress, with any steps made between relaxations in fixed cells.", "The space group and the ground state are the bulk crystal's, as are the sizes of the errors in the later notes, though their warnings about the method hold for the layer too."], "structure": {"free_layer": {"layer_group_in_its_standard_setting": "p4/nmm", "cell": {"a": 3.746, "b": 3.746, "gamma": 90.0}, "columns": ["element", "x", "y", "height_Å"], "atoms": [["Sc", 0.5, 0.5, -1.646], ["Sc", 0.0, 0.0, 1.646], ["Se", 0.0, 0.5, -3.947], ["Se", 0.5, 0.0, -3.947], ["Se", 0.0, 0.5, 3.947], ["Se", 0.5, 0.0, 3.947], ["S", 0.0, 0.0, -0.978], ["S", 0.5, 0.5, 0.978]], "relaxed_in": "r²SCAN+rVV10"}, "bulk_crystal": {"cell": {"a": 3.739, "b": 22.869, "c": 3.754}, "sites": [["Sc", "4c", 0, 0.178, 0.25], ["Se", "4c", 0, 0.5773, 0.25], ["Se", "4c", 0, 0.9225, 0.25], ["S", "4c", 0, 0.2928, 0.25]], "relaxed_in": "r²SCAN+rVV10", "starting_structure": "a calculated one from the Alexandria database"}}, "values": {"exfoliation_energy_meV_per_Å2": 25.1, "exfoliation_energy_meV_per_atom": 44, "layer_band_gap_eV": 0.0, "layer_states_at_fermi_level_per_eV_per_atom": 0.14, "layer_work_function_eV": 5.12, "layer_magnetic_order": "none", "layer_thickness_between_outermost_nuclei_Å": 7.89, "layer_strain_when_freed_percent": {"least": -0.2, "greatest": 0.2}, "layer_spacing_in_the_crystal_Å": 11.43, "shortest_contact_between_layers_Å": 4.0}, "ground_state": {"method": "r²SCAN+rVV10", "program": "dft", "energy_above_hull_meV_per_atom": 95, "magnetic_order": "none"}, "run_times": {"this_property": ["r²SCAN+rVV10 single point, 5 runs (8 atoms): from 15 s to 27 s (both of those: 1,350 k-points) on 16 vCPUs (AMD EPYC), summing to 98 s.", "r²SCAN+rVV10 single point, 2 runs (8 atoms, 225 k-points, cell with vacuum): 15 to 31 s each on 4 vCPUs (AMD EPYC).", "r²SCAN+rVV10 relaxation in a fixed cell, 2 runs (8 atoms, 225 k-points, cell with vacuum): 8 s (2 steps) and 10 s (4 steps) on 16 vCPUs (AMD EPYC).", "r²SCAN+rVV10 single point with band energies (8 atoms, 225 k-points, bands at 96 k-points, cell with vacuum): 11 s on 16 vCPUs (AMD EPYC).", "Together these used 37 vCPU-minutes."]}}